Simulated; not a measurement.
{"material": "amorphous La₀.₆B₀.₄O₁.₅ on GaN", "family": "amorphous insulators on GaN and silicon carbide", "design": {"channel": "GaN", "host": "La", "guest": "B", "share": 0.4, "nitrogen": 0}, "what": "one periodic stack of amorphous La₀.₆B₀.₄O₁.₅ and GaN(0001), with two interfaces", "formula": "Ga120La25B17H18N120O72", "method": "Quenched from the melt with the learned potential PET-MAD, and partly relaxed in r²SCAN with the channel's inner planes held. The barriers use this stack's line-up, HSE06 edges for the channel, and dielectric-dependent PBE0 edges for the vibrating glass. The channel is two mirrored halves, whose backs are capped with hydrogen and face each other across a gap.", "check_against_measurements": {"summary": "Barriers for holes were compared with 18 photoemission values from three groups, mostly of simple oxides on GaN. A change of insulator within one group's values was 0.63 eV off, against 1.03 eV for predicting no change, but among the metal oxides alone it was hardly better than predicting no change. Barriers for electrons failed the same check (1.6 eV off, no better than no change), and oxynitrides, the interface's own dipole and the other properties are unchecked.", "properties": {"barrier for holes": {"bar": "missed, with an error in a change of 0.63 eV, where 0.5 was allowed and predicting no change gives 1.03", "least_change_taken_as_resolved": "0.65 eV"}}, "failed": {"barrier for electrons": "an error in a change of 1.63 eV, against a bar of 0.50 and 1.60 for predicting no change"}}, "known_limit": "Against 12 measured cases on GaN and SiC, ten of this method's conduction edges were within about 0.8 eV, as often high as low. MgO's was about 3 eV too low, and that of an oxide of Al and Ti 1.5 eV too high. So a change in the barrier for electrons between insulators was no better than predicting none.", "caveats": ["By our own rule, a cell is partly crystallised if its cations' strongest Bragg peak is over half a perfect crystal's. Glassy ones have 0.15 to 0.4 of it, and some lie between.", "The hybrid's gaps of these glasses can miss those of real films by about 2 eV either way. Silica's is 9.9 eV against a measured 8.9 (Afanas'ev and Stesmans, 2000), and MgO's barriers on GaN are 2.3 eV for holes and 0.1 for electrons, against a measured 1.2 and 2.8 (Supardan and colleagues, 2019)."], "against_photoemission": "This very pair wasn't compared. In the check's La₂O₃ on GaN, the barrier for holes is 0.97 eV below one group's measured value. This design may miss by another amount.", "quench_ps": 13.8, "partly_crystallised": false, "strongest_bragg_peak_of_the_cations": 0.227, "barriers_ev": {"electrons": 2.482, "holes": 0.768}, "r2scan_gap_at_one_k_point_ev": 1.806, "largest_force_left_ev_angstrom": 0.295, "structure_from_learned_potential": {"lattice_angstrom": [[9.567, 5.524, 0.0], [-9.567, 5.524, 0.0], [0.0, 0.0, 46.167]], "sites_fractional": [["Ga", 0.0073, 0.497, 0.6084], ["Ga", 0.1694, 0.8309, 0.6116], ["Ga", 0.0032, 0.9986, 0.6062], ["Ga", 0.1596, 0.318, 0.6037], ["Ga", 0.3385, 0.6734, 0.6079], ["Ga", 0.3353, 0.1646, 0.6089], ["Ga", 0.5021, 0.4976, 0.6066], ["Ga", 0.6701, 0.8306, 0.6071], ["Ga", 0.5041, 0.0018, 0.607], ["Ga", 0.6693, 0.3311, 0.6076], ["Ga", 0.8341, 0.6644, 0.6072], ["Ga", 0.8351, 0.165, 0.6063], ["N", 0.1696, 0.6684, 0.5944], ["N", 0.3336, 0.9954, 0.5953], ["N", 0.1703, 0.1591, 0.5918], ["N", 0.3304, 0.4957, 0.5957], ["N", 0.5067, 0.8364, 0.5939], ["N", 0.5031, 0.3319, 0.5942], ["N", 0.6684, 0.6647, 0.5923], ["N", 0.835, 0.9977, 0.5938], ["N", 0.6683, 0.1663, 0.5922], ["N", 0.8377, 0.4986, 0.5953], ["N", 0.0029, 0.83, 0.5953], ["N", 0.9992, 0.3296, 0.5924], ["Ga", 0.1669, 0.6677, 0.5521], ["Ga", 0.3326, 0.9988, 0.5523], ["Ga", 0.1676, 0.1653, 0.5504], ["Ga", 0.3333, 0.5001, 0.5518], ["Ga", 0.5011, 0.8342, 0.5514], ["Ga", 0.5003, 0.3327, 0.5516], ["Ga", 0.6672, 0.6667, 0.5507], ["Ga", 0.8333, 0.9998, 0.5513], ["Ga", 0.6666, 0.1666, 0.5508], ["Ga", 0.8339, 0.4996, 0.552], ["Ga", 0.0011, 0.8327, 0.5521], ["Ga", 0.9991, 0.3332, 0.5506], ["N", 0.0, 0.5, 0.5376], ["N", 0.1667, 0.8333, 0.5376], ["N", 0.0, 0.0, 0.5376], ["N", 0.1667, 0.3333, 0.5376], ["N", 0.3333, 0.6667, 0.5376], ["N", 0.3333, 0.1667, 0.5376], ["N", 0.5, 0.5, 0.5376], ["N", 0.6667, 0.8333, 0.5376], ["N", 0.5, 0.0, 0.5376], ["N", 0.6667, 0.3333, 0.5376], ["N", 0.8333, 0.6667, 0.5376], ["N", 0.8333, 0.1667, 0.5376], ["Ga", 0.0, 0.5, 0.4952], ["Ga", 0.1667, 0.8333, 0.4952], ["Ga", 0.0, 0.0, 0.4952], ["Ga", 0.1667, 0.3333, 0.4952], ["Ga", 0.3333, 0.6667, 0.4952], ["Ga", 0.3333, 0.1667, 0.4952], ["Ga", 0.5, 0.5, 0.4952], ["Ga", 0.6667, 0.8333, 0.4952], ["Ga", 0.5, 0.0, 0.4952], ["Ga", 0.6667, 0.3333, 0.4952], ["Ga", 0.8333, 0.6667, 0.4952], ["Ga", 0.8333, 0.1667, 0.4952], ["N", 0.1667, 0.6667, 0.4814], ["N", 0.3333, 1.0, 0.4814], ["N", 0.1667, 0.1667, 0.4814], ["N", 0.3333, 0.5, 0.4814], ["N", 0.5, 0.8333, 0.4814], ["N", 0.5, 0.3333, 0.4814], ["N", 0.6667, 0.6667, 0.4814], ["N", 0.8333, 1.0, 0.4814], ["N", 0.6667, 0.1667, 0.4814], ["N", 0.8333, 0.5, 0.4814], ["N", 0.0, 0.8333, 0.4814], ["N", 1.0, 0.3333, 0.4814], ["Ga", 0.1667, 0.6667, 0.439], ["Ga", 0.3333, 1.0, 0.439], ["Ga", 0.1667, 0.1667, 0.439], ["Ga", 0.3333, 0.5, 0.439], ["Ga", 0.5, 0.8333, 0.439], ["Ga", 0.5, 0.3333, 0.439], ["Ga", 0.6667, 0.6667, 0.439], ["Ga", 0.8333, 1.0, 0.439], ["Ga", 0.6667, 0.1667, 0.439], ["Ga", 0.8333, 0.5, 0.439], ["Ga", 0.0, 0.8333, 0.439], ["Ga", 1.0, 0.3333, 0.439], ["N", 0.0, 0.5, 0.4251], ["N", 0.1667, 0.8333, 0.4251], ["N", 0.0, 0.0, 0.4251], ["N", 0.1667, 0.3333, 0.4251], ["N", 0.3333, 0.6667, 0.4251], ["N", 0.3333, 0.1667, 0.4251], ["N", 0.5, 0.5, 0.4251], ["N", 0.6667, 0.8333, 0.4251], ["N", 0.5, 0.0, 0.4251], ["N", 0.6667, 0.3333, 0.4251], ["N", 0.8333, 0.6667, 0.4251], ["N", 0.8333, 0.1667, 0.4251], ["Ga", 0.0, 0.5, 0.3827], ["Ga", 0.1667, 0.8333, 0.3827], ["Ga", 0.0, 0.0, 0.3827], ["Ga", 0.1667, 0.3333, 0.3827], ["Ga", 0.3333, 0.6667, 0.3827], ["Ga", 0.3333, 0.1667, 0.3827], ["Ga", 0.5, 0.5, 0.3827], ["Ga", 0.6667, 0.8333, 0.3827], ["Ga", 0.5, 0.0, 0.3827], ["Ga", 0.6667, 0.3333, 0.3827], ["Ga", 0.8333, 0.6667, 0.3827], ["Ga", 0.8333, 0.1667, 0.3827], ["N", 0.1667, 0.6667, 0.3689], ["N", 0.3333, 1.0, 0.3689], ["N", 0.1667, 0.1667, 0.3689], ["N", 0.3333, 0.5, 0.3689], ["N", 0.5, 0.8333, 0.3689], ["N", 0.5, 0.3333, 0.3689], ["N", 0.6667, 0.6667, 0.3689], ["N", 0.8333, 1.0, 0.3689], ["N", 0.6667, 0.1667, 0.3689], ["N", 0.8333, 0.5, 0.3689], ["N", 0.0, 0.8333, 0.3689], ["N", 1.0, 0.3333, 0.3689], ["H", 0.3333, 1.0, 0.3468], ["H", 0.1667, 0.1667, 0.3468], ["H", 0.3333, 0.5, 0.3468], ["H", 0.5, 0.8333, 0.3468], ["H", 0.6667, 0.6667, 0.3468], ["H", 0.6667, 0.1667, 0.3468], ["H", 0.8333, 0.5, 0.3468], ["H", 0.0, 0.8333, 0.3468], ["H", 1.0, 0.3333, 0.3468], ["Ga", 0.9995, 0.4956, 0.0019], ["Ga", 0.1636, 0.8277, 0.9963], ["Ga", 0.003, 0.9975, 0.9976], ["Ga", 0.1656, 0.3312, 0.0016], ["Ga", 0.3297, 0.6594, 0.0032], ["Ga", 0.3337, 0.166, 0.0082], ["Ga", 0.4979, 0.4996, 0.0026], ["Ga", 0.6602, 0.8299, 0.9998], ["Ga", 0.5013, 0.0008, 0.9986], ["Ga", 0.6678, 0.3347, 0.9993], ["Ga", 0.8298, 0.6641, 0.9965], ["Ga", 0.838, 0.1704, 0.0001], ["N", 0.165, 0.666, 0.0137], ["N", 0.3309, 0.9962, 0.0128], ["N", 0.1649, 0.1638, 0.0141], ["N", 0.3313, 0.4955, 0.0169], ["N", 0.4951, 0.8324, 0.0141], ["N", 0.5008, 0.3331, 0.0148], ["N", 0.6665, 0.6657, 0.0136], ["N", 0.8343, 0.999, 0.0119], ["N", 0.6679, 0.1669, 0.0131], ["N", 0.8331, 0.501, 0.0133], ["N", 0.9989, 0.8294, 0.0121], ["N", 0.0021, 0.3313, 0.0156], ["Ga", 0.1661, 0.6671, 0.0562], ["Ga", 0.3328, 0.9966, 0.0565], ["Ga", 0.1642, 0.166, 0.0572], ["Ga", 0.333, 0.4994, 0.0579], ["Ga", 0.5001, 0.8336, 0.0564], ["Ga", 0.5021, 0.335, 0.0575], ["Ga", 0.6681, 0.6674, 0.056], ["Ga", 0.8338, 0.9999, 0.0553], ["Ga", 0.6671, 0.1668, 0.0557], ["Ga", 0.8333, 0.5011, 0.0558], ["Ga", 0.9996, 0.8322, 0.0548], ["Ga", 0.0, 0.3331, 0.0572], ["N", 0.0, 0.5, 0.0701], ["N", 0.1667, 0.8333, 0.0701], ["N", 0.0, 0.0, 0.0701], ["N", 0.1667, 0.3333, 0.0701], ["N", 0.3333, 0.6667, 0.0701], ["N", 0.3333, 0.1667, 0.0701], ["N", 0.5, 0.5, 0.0701], ["N", 0.6667, 0.8333, 0.0701], ["N", 0.5, 0.0, 0.0701], ["N", 0.6667, 0.3333, 0.0701], ["N", 0.8333, 0.6667, 0.0701], ["N", 0.8333, 0.1667, 0.0701], ["Ga", 0.0, 0.5, 0.1125], ["Ga", 0.1667, 0.8333, 0.1125], ["Ga", 0.0, 0.0, 0.1125], ["Ga", 0.1667, 0.3333, 0.1125], ["Ga", 0.3333, 0.6667, 0.1125], ["Ga", 0.3333, 0.1667, 0.1125], ["Ga", 0.5, 0.5, 0.1125], ["Ga", 0.6667, 0.8333, 0.1125], ["Ga", 0.5, 0.0, 0.1125], ["Ga", 0.6667, 0.3333, 0.1125], ["Ga", 0.8333, 0.6667, 0.1125], ["Ga", 0.8333, 0.1667, 0.1125], ["N", 0.1667, 0.6667, 0.1264], ["N", 0.3333, 1.0, 0.1264], ["N", 0.1667, 0.1667, 0.1264], ["N", 0.3333, 0.5, 0.1264], ["N", 0.5, 0.8333, 0.1264], ["N", 0.5, 0.3333, 0.1264], ["N", 0.6667, 0.6667, 0.1264], ["N", 0.8333, 1.0, 0.1264], ["N", 0.6667, 0.1667, 0.1264], ["N", 0.8333, 0.5, 0.1264], ["N", 0.0, 0.8333, 0.1264], ["N", 1.0, 0.3333, 0.1264], ["Ga", 0.1667, 0.6667, 0.1688], ["Ga", 0.3333, 1.0, 0.1688], ["Ga", 0.1667, 0.1667, 0.1688], ["Ga", 0.3333, 0.5, 0.1688], ["Ga", 0.5, 0.8333, 0.1688], ["Ga", 0.5, 0.3333, 0.1688], ["Ga", 0.6667, 0.6667, 0.1688], ["Ga", 0.8333, 1.0, 0.1688], ["Ga", 0.6667, 0.1667, 0.1688], ["Ga", 0.8333, 0.5, 0.1688], ["Ga", 0.0, 0.8333, 0.1688], ["Ga", 1.0, 0.3333, 0.1688], ["N", 0.0, 0.5, 0.1826], ["N", 0.1667, 0.8333, 0.1826], ["N", 0.0, 0.0, 0.1826], ["N", 0.1667, 0.3333, 0.1826], ["N", 0.3333, 0.6667, 0.1826], ["N", 0.3333, 0.1667, 0.1826], ["N", 0.5, 0.5, 0.1826], ["N", 0.6667, 0.8333, 0.1826], ["N", 0.5, 0.0, 0.1826], ["N", 0.6667, 0.3333, 0.1826], ["N", 0.8333, 0.6667, 0.1826], ["N", 0.8333, 0.1667, 0.1826], ["Ga", 0.0, 0.5, 0.225], ["Ga", 0.1667, 0.8333, 0.225], ["Ga", 0.0, 0.0, 0.225], ["Ga", 0.1667, 0.3333, 0.225], ["Ga", 0.3333, 0.6667, 0.225], ["Ga", 0.3333, 0.1667, 0.225], ["Ga", 0.5, 0.5, 0.225], ["Ga", 0.6667, 0.8333, 0.225], ["Ga", 0.5, 0.0, 0.225], ["Ga", 0.6667, 0.3333, 0.225], ["Ga", 0.8333, 0.6667, 0.225], ["Ga", 0.8333, 0.1667, 0.225], ["N", 0.1667, 0.6667, 0.2389], ["N", 0.3333, 1.0, 0.2389], ["N", 0.1667, 0.1667, 0.2389], ["N", 0.3333, 0.5, 0.2389], ["N", 0.5, 0.8333, 0.2389], ["N", 0.5, 0.3333, 0.2389], ["N", 0.6667, 0.6667, 0.2389], ["N", 0.8333, 1.0, 0.2389], ["N", 0.6667, 0.1667, 0.2389], ["N", 0.8333, 0.5, 0.2389], ["N", 0.0, 0.8333, 0.2389], ["N", 1.0, 0.3333, 0.2389], ["H", 0.3333, 1.0, 0.261], ["H", 0.1667, 0.1667, 0.261], ["H", 0.3333, 0.5, 0.261], ["H", 0.5, 0.8333, 0.261], ["H", 0.6667, 0.6667, 0.261], ["H", 0.6667, 0.1667, 0.261], ["H", 0.8333, 0.5, 0.261], ["H", 0.0, 0.8333, 0.261], ["H", 1.0, 0.3333, 0.261], ["O", 0.6526, 0.345, 0.9604], ["O", 0.2186, 0.0795, 0.8734], ["La", 0.2152, 0.4818, 0.8701], ["B", 0.1855, 0.8524, 0.6806], ["O", 0.3365, 0.3358, 0.698], ["O", 0.9667, 0.7923, 0.8115], ["La", 0.8119, 0.4031, 0.854], ["La", 0.4012, 0.9387, 0.7518], ["La", 0.2057, 0.0028, 0.925], ["B", 0.6882, 0.5096, 0.7124], ["B", 0.6911, 0.0244, 0.8793], ["O", 0.3552, 0.5746, 0.8023], ["La", 0.9003, 0.8793, 0.6899], ["O", 0.5789, 0.3498, 0.8483], ["O", 0.9646, 0.2124, 0.7688], ["O", 0.6345, 0.822, 0.9608], ["O", 0.9992, 0.4713, 0.9623], ["O", 0.5902, 0.0439, 0.7186], ["O", 0.6779, 0.1435, 0.8768], ["O", 0.9176, 0.555, 0.8065], ["O", 0.4703, 0.5989, 0.858], ["La", 0.674, 0.191, 0.9284], ["O", 0.6805, 0.2921, 0.6478], ["O", 0.7388, 0.2244, 0.8172], ["B", 0.9436, 0.6683, 0.8229], ["B", 0.2351, 0.5964, 0.7242], ["B", 0.7463, 0.7809, 0.7961], ["O", 0.8154, 0.6641, 0.9564], ["O", 0.9884, 0.839, 0.9052], ["O", 0.6721, 0.691, 0.8185], ["O", 0.5356, 0.8287, 0.7737], ["O", 0.9879, 0.9715, 0.7381], ["O", 0.0296, 0.0049, 0.9581], ["La", 0.5077, 0.7979, 0.8244], ["La", 0.5806, 0.4454, 0.924], ["B", 0.6818, 0.1665, 0.6479], ["O", 0.3422, 0.1729, 0.6476], ["O", 0.794, 0.6585, 0.6482], ["O", 0.1861, 0.6531, 0.8992], ["La", 0.4753, 0.4411, 0.8195], ["La", 0.4585, 0.1832, 0.6852], ["B", 0.4436, 0.4637, 0.704], ["O", 0.2599, 0.2918, 0.8501], ["O", 0.4341, 0.5923, 0.9077], ["O", 0.3523, 0.7274, 0.7267], ["O", 0.8717, 0.216, 0.9605], ["O", 0.7985, 0.1563, 0.6461], ["O", 0.7241, 0.9693, 0.8562], ["La", 0.8766, 0.8366, 0.8563], ["La", 0.4731, 0.6189, 0.7549], ["O", 0.8075, 0.9233, 0.8022], ["O", 0.701, 0.3951, 0.7055], ["La", 0.7343, 0.3157, 0.7529], ["O", 0.412, 0.1738, 0.7441], ["O", 0.6675, 0.9645, 0.9067], ["O", 0.7384, 0.7353, 0.7683], ["O", 0.1459, 0.5613, 0.7015], ["La", 0.1405, 0.2125, 0.7376], ["La", 0.5207, 0.8563, 0.684], ["O", 0.3486, 0.3274, 0.7695], ["B", 0.6207, 0.1158, 0.8051], ["O", 0.7988, 0.6391, 0.7121], ["O", 0.6304, 0.0973, 0.776], ["O", 0.541, 0.5349, 0.6463], ["La", 0.7621, 0.9802, 0.7513], ["La", 0.9719, 0.7446, 0.7577], ["B", 0.0578, 0.1483, 0.6594], ["O", 0.0358, 0.4905, 0.647], ["O", 0.318, 0.934, 0.6908], ["O", 0.5023, 0.0239, 0.8198], ["O", 0.2009, 0.3578, 0.9617], ["La", 0.9755, 0.6184, 0.9248], ["La", 0.82, 0.8669, 0.9322], ["La", 0.9428, 0.5536, 0.6835], ["O", 0.7686, 0.4461, 0.9033], ["O", 0.184, 0.7612, 0.7732], ["O", 0.9574, 0.3544, 0.9177], ["B", 0.3235, 0.4812, 0.9611], ["O", 0.5555, 0.4787, 0.7217], ["O", 0.2188, 0.4938, 0.7438], ["O", 0.2991, 0.7307, 0.8543], ["O", 0.9376, 0.5138, 0.7474], ["O", 0.4496, 0.4811, 0.9631], ["O", 0.6689, 0.6813, 0.8911], ["O", 0.5673, 0.3484, 0.7785], ["O", 0.9302, 0.6533, 0.853], ["B", 0.4421, 0.2813, 0.7632], ["O", 0.3646, 0.6988, 0.6469], ["O", 0.5493, 0.0441, 0.6478], ["O", 0.1443, 0.8132, 0.6519], ["O", 0.0338, 0.3966, 0.8376], ["O", 0.0733, 0.7954, 0.7001], ["B", 0.9557, 0.3473, 0.9468], ["O", 0.4639, 0.2004, 0.9117], ["La", 0.1155, 0.5386, 0.7869], ["B", 0.2691, 0.7641, 0.8809], ["B", 0.1702, 0.1559, 0.8593], ["O", 0.7042, 0.8606, 0.7094], ["O", 0.4419, 0.5836, 0.6995], ["B", 0.529, 0.6298, 0.8853], ["La", 0.4405, 0.8025, 0.9328], ["O", 0.3358, 0.8964, 0.893], ["O", 0.0426, 0.1492, 0.6886], ["O", 0.0284, 0.0935, 0.8545], ["O", 0.502, 0.0044, 0.959], ["O", 0.3236, 0.6075, 0.9638], ["O", 0.6757, 0.789, 0.6475], ["B", 0.6659, 0.6576, 0.6482], ["La", 0.2437, 0.483, 0.6666], ["O", 0.1206, 0.2681, 0.643], ["La", 0.9198, 0.1632, 0.8192], ["La", 0.4453, 0.1202, 0.8628], ["O", 0.0036, 0.019, 0.6461], ["O", 0.1723, 0.8188, 0.9565]]}, "structure_after_r2scan": {"lattice_angstrom": [[9.567, 5.524, 0.0], [-9.567, 5.524, 0.0], [0.0, 0.0, 46.167]], "sites_fractional": [["Ga", 0.0025, 0.4981, 0.6093], ["Ga", 0.1653, 0.8305, 0.6111], ["Ga", 0.0027, 0.0014, 0.6068], ["Ga", 0.1613, 0.3218, 0.6037], ["Ga", 0.3355, 0.6724, 0.608], ["Ga", 0.3339, 0.1656, 0.6097], ["Ga", 0.4998, 0.4978, 0.6073], ["Ga", 0.6681, 0.8319, 0.6075], ["Ga", 0.502, 0.0024, 0.6071], ["Ga", 0.6667, 0.332, 0.6083], ["Ga", 0.8327, 0.6667, 0.6074], ["Ga", 0.8334, 0.1667, 0.6067], ["N", 0.1662, 0.6675, 0.5943], ["N", 0.3315, 0.9958, 0.5954], ["N", 0.1695, 0.1611, 0.5919], ["N", 0.3308, 0.4977, 0.5951], ["N", 0.5045, 0.8364, 0.5941], ["N", 0.5018, 0.3331, 0.5943], ["N", 0.6665, 0.6658, 0.5926], ["N", 0.8334, 0.999, 0.594], ["N", 0.6668, 0.1679, 0.5923], ["N", 0.8343, 0.4998, 0.5953], ["N", 0.0002, 0.8325, 0.5949], ["N", 0.9984, 0.3318, 0.5928], ["Ga", 0.1663, 0.6673, 0.5523], ["Ga", 0.3323, 0.999, 0.5526], ["Ga", 0.1676, 0.1653, 0.5506], ["Ga", 0.3336, 0.5005, 0.5519], ["Ga", 0.5009, 0.8342, 0.5517], ["Ga", 0.5003, 0.3329, 0.552], ["Ga", 0.6669, 0.6667, 0.5511], ["Ga", 0.8331, 0.9998, 0.5516], ["Ga", 0.6665, 0.167, 0.551], ["Ga", 0.8334, 0.4997, 0.5523], ["Ga", 0.0006, 0.8331, 0.5521], ["Ga", 0.999, 0.3336, 0.5511], ["N", 0.0, 0.5, 0.5376], ["N", 0.1667, 0.8333, 0.5376], ["N", 0.0, 0.0, 0.5376], ["N", 0.1667, 0.3333, 0.5376], ["N", 0.3333, 0.6667, 0.5376], ["N", 0.3333, 0.1667, 0.5376], ["N", 0.5, 0.5, 0.5376], ["N", 0.6667, 0.8333, 0.5376], ["N", 0.5, 0.0, 0.5376], ["N", 0.6667, 0.3333, 0.5376], ["N", 0.8333, 0.6667, 0.5376], ["N", 0.8333, 0.1667, 0.5376], ["Ga", 0.0, 0.5, 0.4952], ["Ga", 0.1667, 0.8333, 0.4952], ["Ga", 0.0, 0.0, 0.4952], ["Ga", 0.1667, 0.3333, 0.4952], ["Ga", 0.3333, 0.6667, 0.4952], ["Ga", 0.3333, 0.1667, 0.4952], ["Ga", 0.5, 0.5, 0.4952], ["Ga", 0.6667, 0.8333, 0.4952], ["Ga", 0.5, 0.0, 0.4952], ["Ga", 0.6667, 0.3333, 0.4952], ["Ga", 0.8333, 0.6667, 0.4952], ["Ga", 0.8333, 0.1667, 0.4952], ["N", 0.1667, 0.6667, 0.4814], ["N", 0.3333, 1.0, 0.4814], ["N", 0.1667, 0.1667, 0.4814], ["N", 0.3333, 0.5, 0.4814], ["N", 0.5, 0.8333, 0.4814], ["N", 0.5, 0.3333, 0.4814], ["N", 0.6667, 0.6667, 0.4814], ["N", 0.8333, 1.0, 0.4814], ["N", 0.6667, 0.1667, 0.4814], ["N", 0.8333, 0.5, 0.4814], ["N", 0.0, 0.8333, 0.4814], ["N", 1.0, 0.3333, 0.4814], ["Ga", 0.1667, 0.6667, 0.439], ["Ga", 0.3333, 1.0, 0.439], ["Ga", 0.1667, 0.1667, 0.439], ["Ga", 0.3333, 0.5, 0.439], ["Ga", 0.5, 0.8333, 0.439], ["Ga", 0.5, 0.3333, 0.439], ["Ga", 0.6667, 0.6667, 0.439], ["Ga", 0.8333, 1.0, 0.439], ["Ga", 0.6667, 0.1667, 0.439], ["Ga", 0.8333, 0.5, 0.439], ["Ga", 0.0, 0.8333, 0.439], ["Ga", 1.0, 0.3333, 0.439], ["N", 0.0, 0.5, 0.4251], ["N", 0.1667, 0.8333, 0.4251], ["N", 0.0, 0.0, 0.4251], ["N", 0.1667, 0.3333, 0.4251], ["N", 0.3333, 0.6667, 0.4251], ["N", 0.3333, 0.1667, 0.4251], ["N", 0.5, 0.5, 0.4251], ["N", 0.6667, 0.8333, 0.4251], ["N", 0.5, 0.0, 0.4251], ["N", 0.6667, 0.3333, 0.4251], ["N", 0.8333, 0.6667, 0.4251], ["N", 0.8333, 0.1667, 0.4251], ["Ga", 0.0, 0.5, 0.3827], ["Ga", 0.1667, 0.8333, 0.3827], ["Ga", 0.0, 0.0, 0.3827], ["Ga", 0.1667, 0.3333, 0.3827], ["Ga", 0.3333, 0.6667, 0.3827], ["Ga", 0.3333, 0.1667, 0.3827], ["Ga", 0.5, 0.5, 0.3827], ["Ga", 0.6667, 0.8333, 0.3827], ["Ga", 0.5, 0.0, 0.3827], ["Ga", 0.6667, 0.3333, 0.3827], ["Ga", 0.8333, 0.6667, 0.3827], ["Ga", 0.8333, 0.1667, 0.3827], ["N", 0.1667, 0.6667, 0.3689], ["N", 0.3333, 1.0, 0.3689], ["N", 0.1667, 0.1667, 0.3689], ["N", 0.3333, 0.5, 0.3689], ["N", 0.5, 0.8333, 0.3689], ["N", 0.5, 0.3333, 0.3689], ["N", 0.6667, 0.6667, 0.3689], ["N", 0.8333, 1.0, 0.3689], ["N", 0.6667, 0.1667, 0.3689], ["N", 0.8333, 0.5, 0.3689], ["N", 0.0, 0.8333, 0.3689], ["N", 1.0, 0.3333, 0.3689], ["H", 0.3333, 1.0, 0.3468], ["H", 0.1667, 0.1667, 0.3468], ["H", 0.3333, 0.5, 0.3468], ["H", 0.5, 0.8333, 0.3468], ["H", 0.6667, 0.6667, 0.3468], ["H", 0.6667, 0.1667, 0.3468], ["H", 0.8333, 0.5, 0.3468], ["H", 0.0, 0.8333, 0.3468], ["H", 1.0, 0.3333, 0.3468], ["Ga", 0.9995, 0.4978, 0.0006], ["Ga", 0.164, 0.8314, 0.9964], ["Ga", 0.0029, 0.0005, 0.9974], ["Ga", 0.1675, 0.3345, 0.0012], ["Ga", 0.3301, 0.6624, 0.0033], ["Ga", 0.3345, 0.1688, 0.0079], ["Ga", 0.4988, 0.5022, 0.0025], ["Ga", 0.6597, 0.8325, 0.9994], ["Ga", 0.5014, 0.0035, 0.9987], ["Ga", 0.6672, 0.3383, 0.9991], ["Ga", 0.8301, 0.6686, 0.9967], ["Ga", 0.8395, 0.1741, 0.9986], ["N", 0.1644, 0.6676, 0.0135], ["N", 0.3315, 0.9991, 0.0132], ["N", 0.1655, 0.1667, 0.0141], ["N", 0.3321, 0.4983, 0.0169], ["N", 0.4954, 0.835, 0.0143], ["N", 0.5007, 0.336, 0.0152], ["N", 0.6664, 0.6686, 0.0137], ["N", 0.8342, 0.0025, 0.0117], ["N", 0.6698, 0.1704, 0.0127], ["N", 0.8344, 0.5042, 0.0131], ["N", 0.9995, 0.8332, 0.0124], ["N", 0.0028, 0.3342, 0.0149], ["Ga", 0.1657, 0.667, 0.0559], ["Ga", 0.3327, 0.997, 0.0563], ["Ga", 0.1641, 0.1663, 0.0569], ["Ga", 0.3331, 0.4996, 0.0577], ["Ga", 0.5, 0.8339, 0.0562], ["Ga", 0.5021, 0.3353, 0.0574], ["Ga", 0.6681, 0.6678, 0.0559], ["Ga", 0.8337, 0.0007, 0.0549], ["Ga", 0.6676, 0.1673, 0.0553], ["Ga", 0.8337, 0.5016, 0.0554], ["Ga", 0.9996, 0.8328, 0.0547], ["Ga", 1.0, 0.3334, 0.0565], ["N", 0.0, 0.5, 0.0701], ["N", 0.1667, 0.8333, 0.0701], ["N", 0.0, 0.0, 0.0701], ["N", 0.1667, 0.3333, 0.0701], ["N", 0.3333, 0.6667, 0.0701], ["N", 0.3333, 0.1667, 0.0701], ["N", 0.5, 0.5, 0.0701], ["N", 0.6667, 0.8333, 0.0701], ["N", 0.5, 0.0, 0.0701], ["N", 0.6667, 0.3333, 0.0701], ["N", 0.8333, 0.6667, 0.0701], ["N", 0.8333, 0.1667, 0.0701], ["Ga", 0.0, 0.5, 0.1125], ["Ga", 0.1667, 0.8333, 0.1125], ["Ga", 0.0, 0.0, 0.1125], ["Ga", 0.1667, 0.3333, 0.1125], ["Ga", 0.3333, 0.6667, 0.1125], ["Ga", 0.3333, 0.1667, 0.1125], ["Ga", 0.5, 0.5, 0.1125], ["Ga", 0.6667, 0.8333, 0.1125], ["Ga", 0.5, 0.0, 0.1125], ["Ga", 0.6667, 0.3333, 0.1125], ["Ga", 0.8333, 0.6667, 0.1125], ["Ga", 0.8333, 0.1667, 0.1125], ["N", 0.1667, 0.6667, 0.1264], ["N", 0.3333, 1.0, 0.1264], ["N", 0.1667, 0.1667, 0.1264], ["N", 0.3333, 0.5, 0.1264], ["N", 0.5, 0.8333, 0.1264], ["N", 0.5, 0.3333, 0.1264], ["N", 0.6667, 0.6667, 0.1264], ["N", 0.8333, 1.0, 0.1264], ["N", 0.6667, 0.1667, 0.1264], ["N", 0.8333, 0.5, 0.1264], ["N", 0.0, 0.8333, 0.1264], ["N", 1.0, 0.3333, 0.1264], ["Ga", 0.1667, 0.6667, 0.1688], ["Ga", 0.3333, 1.0, 0.1688], ["Ga", 0.1667, 0.1667, 0.1688], ["Ga", 0.3333, 0.5, 0.1688], ["Ga", 0.5, 0.8333, 0.1688], ["Ga", 0.5, 0.3333, 0.1688], ["Ga", 0.6667, 0.6667, 0.1688], ["Ga", 0.8333, 1.0, 0.1688], ["Ga", 0.6667, 0.1667, 0.1688], ["Ga", 0.8333, 0.5, 0.1688], ["Ga", 0.0, 0.8333, 0.1688], ["Ga", 1.0, 0.3333, 0.1688], ["N", 0.0, 0.5, 0.1826], ["N", 0.1667, 0.8333, 0.1826], ["N", 0.0, 0.0, 0.1826], ["N", 0.1667, 0.3333, 0.1826], ["N", 0.3333, 0.6667, 0.1826], ["N", 0.3333, 0.1667, 0.1826], ["N", 0.5, 0.5, 0.1826], ["N", 0.6667, 0.8333, 0.1826], ["N", 0.5, 0.0, 0.1826], ["N", 0.6667, 0.3333, 0.1826], ["N", 0.8333, 0.6667, 0.1826], ["N", 0.8333, 0.1667, 0.1826], ["Ga", 0.0, 0.5, 0.225], ["Ga", 0.1667, 0.8333, 0.225], ["Ga", 0.0, 0.0, 0.225], ["Ga", 0.1667, 0.3333, 0.225], ["Ga", 0.3333, 0.6667, 0.225], ["Ga", 0.3333, 0.1667, 0.225], ["Ga", 0.5, 0.5, 0.225], ["Ga", 0.6667, 0.8333, 0.225], ["Ga", 0.5, 0.0, 0.225], ["Ga", 0.6667, 0.3333, 0.225], ["Ga", 0.8333, 0.6667, 0.225], ["Ga", 0.8333, 0.1667, 0.225], ["N", 0.1667, 0.6667, 0.2389], ["N", 0.3333, 1.0, 0.2389], ["N", 0.1667, 0.1667, 0.2389], ["N", 0.3333, 0.5, 0.2389], ["N", 0.5, 0.8333, 0.2389], ["N", 0.5, 0.3333, 0.2389], ["N", 0.6667, 0.6667, 0.2389], ["N", 0.8333, 1.0, 0.2389], ["N", 0.6667, 0.1667, 0.2389], ["N", 0.8333, 0.5, 0.2389], ["N", 0.0, 0.8333, 0.2389], ["N", 1.0, 0.3333, 0.2389], ["H", 0.3333, 1.0, 0.261], ["H", 0.1667, 0.1667, 0.261], ["H", 0.3333, 0.5, 0.261], ["H", 0.5, 0.8333, 0.261], ["H", 0.6667, 0.6667, 0.261], ["H", 0.6667, 0.1667, 0.261], ["H", 0.8333, 0.5, 0.261], ["H", 0.0, 0.8333, 0.261], ["H", 1.0, 0.3333, 0.261], ["O", 0.6431, 0.3491, 0.961], ["O", 0.2188, 0.1139, 0.8757], ["La", 0.1835, 0.4809, 0.8759], ["B", 0.1625, 0.8641, 0.678], ["O", 0.3208, 0.3538, 0.6988], ["O", 0.9358, 0.7871, 0.8096], ["La", 0.7928, 0.4076, 0.8551], ["La", 0.3924, 0.9673, 0.7554], ["La", 0.2036, 0.0148, 0.9247], ["B", 0.6725, 0.5258, 0.7147], ["B", 0.6754, 0.0296, 0.8798], ["O", 0.3397, 0.5976, 0.8024], ["La", 0.8743, 0.8978, 0.6893], ["O", 0.5534, 0.3616, 0.8516], ["O", 0.9623, 0.2312, 0.772], ["O", 0.6329, 0.8276, 0.9606], ["O", 0.9974, 0.4757, 0.9609], ["O", 0.5385, 0.0597, 0.7152], ["O", 0.6616, 0.1487, 0.8773], ["O", 0.8782, 0.545, 0.8055], ["O", 0.4465, 0.6103, 0.8597], ["La", 0.666, 0.1971, 0.9292], ["O", 0.6738, 0.2918, 0.6486], ["O", 0.728, 0.2371, 0.8167], ["B", 0.9077, 0.6629, 0.8213], ["B", 0.2181, 0.6202, 0.7256], ["B", 0.7293, 0.7954, 0.7957], ["O", 0.817, 0.6763, 0.9569], ["O", 0.983, 0.8463, 0.9055], ["O", 0.6457, 0.7015, 0.817], ["O", 0.5278, 0.8548, 0.7755], ["O", 0.9697, 0.9919, 0.7381], ["O", 0.0285, 0.0139, 0.9581], ["La", 0.4876, 0.8125, 0.8255], ["La", 0.5714, 0.4487, 0.9226], ["B", 0.6778, 0.1676, 0.6483], ["O", 0.342, 0.1792, 0.6479], ["O", 0.7922, 0.6622, 0.6481], ["O", 0.1856, 0.6741, 0.9012], ["La", 0.4443, 0.4522, 0.8216], ["La", 0.4521, 0.1921, 0.6877], ["B", 0.4273, 0.4819, 0.705], ["O", 0.2164, 0.2974, 0.848], ["O", 0.4165, 0.5829, 0.9096], ["O", 0.3345, 0.7501, 0.7302], ["O", 0.8742, 0.2223, 0.9587], ["O", 0.7961, 0.1597, 0.6461], ["O", 0.703, 0.9723, 0.8565], ["La", 0.8451, 0.8364, 0.8544], ["La", 0.4595, 0.6413, 0.7556], ["O", 0.8, 0.9365, 0.8034], ["O", 0.6905, 0.4126, 0.7112], ["La", 0.7461, 0.3782, 0.7638], ["O", 0.3488, 0.1771, 0.7483], ["O", 0.6571, 0.9723, 0.9074], ["O", 0.7247, 0.7547, 0.7677], ["O", 0.136, 0.5934, 0.7019], ["La", 0.1344, 0.2306, 0.7382], ["La", 0.4848, 0.8608, 0.6857], ["O", 0.3325, 0.3629, 0.7715], ["B", 0.6124, 0.1347, 0.8026], ["O", 0.7792, 0.6579, 0.7119], ["O", 0.6304, 0.1314, 0.7731], ["O", 0.5401, 0.536, 0.6468], ["La", 0.755, 0.0044, 0.7533], ["La", 0.9679, 0.7818, 0.7562], ["B", 0.0589, 0.1596, 0.6594], ["O", 0.0139, 0.4914, 0.6483], ["O", 0.2943, 0.9439, 0.6877], ["O", 0.4889, 0.0424, 0.8157], ["O", 0.205, 0.3642, 0.9616], ["La", 0.9719, 0.6346, 0.9258], ["La", 0.8184, 0.8781, 0.9319], ["La", 0.9247, 0.5718, 0.6846], ["O", 0.7676, 0.4471, 0.9055], ["O", 0.174, 0.7913, 0.7762], ["O", 0.9887, 0.3636, 0.9165], ["B", 0.3269, 0.4891, 0.9608], ["O", 0.5384, 0.4963, 0.7227], ["O", 0.1987, 0.5134, 0.7442], ["O", 0.2743, 0.7435, 0.8537], ["O", 0.9404, 0.5582, 0.7469], ["O", 0.453, 0.4891, 0.9633], ["O", 0.6501, 0.6857, 0.8913], ["O", 0.5296, 0.3449, 0.7815], ["O", 0.8983, 0.6525, 0.8513], ["B", 0.4062, 0.2928, 0.7661], ["O", 0.3485, 0.6931, 0.647], ["O", 0.5469, 0.0433, 0.6472], ["O", 0.1233, 0.8078, 0.6502], ["O", 0.0113, 0.4092, 0.8419], ["O", 0.0489, 0.8188, 0.6971], ["B", 0.9656, 0.3538, 0.9452], ["O", 0.4557, 0.2066, 0.913], ["La", 0.116, 0.5738, 0.7886], ["B", 0.2603, 0.7801, 0.8809], ["B", 0.1483, 0.1638, 0.86], ["O", 0.684, 0.8919, 0.7106], ["O", 0.4233, 0.6013, 0.7005], ["B", 0.5083, 0.6308, 0.8865], ["La", 0.4326, 0.8079, 0.9325], ["O", 0.3329, 0.9136, 0.8927], ["O", 0.036, 0.1658, 0.6881], ["O", 0.0063, 0.0818, 0.856], ["O", 0.4982, 0.0079, 0.9593], ["O", 0.3247, 0.6139, 0.964], ["O", 0.6715, 0.7903, 0.6479], ["B", 0.6628, 0.6593, 0.6485], ["La", 0.2134, 0.485, 0.6694], ["O", 0.1272, 0.2789, 0.6428], ["La", 0.922, 0.1841, 0.8209], ["La", 0.4337, 0.1301, 0.862], ["O", 0.0042, 0.0292, 0.6464], ["O", 0.171, 0.826, 0.9568]]}, "definitions": "The barrier for holes is the channel's valence edge less the insulator's, and that for electrons is the insulator's conduction edge less the channel's. By our own rule, the glass's valence edge passes over one filled level for every 20 anions, which in oxides usually puts it 0.2 to 0.7 eV under the highest, and with nitrogen can put it further. Its conduction edge passes over up to as many empty levels that are spread over fewer than ten atoms.", "run_times": ["r²SCAN and HSE06 on the channel's crystal (4 atoms): 11 s on 16 vCPUs (Intel Xeon).", "melt, quench and vibrations of the glass with PET-MAD, 6 runs (100 atoms): 2,052 to 2,520 s each on 4 vCPUs (AMD EPYC).", "r²SCAN relaxation of the glass in the DFT code, 6 runs (100 atoms): 241 to 827 s each on 16 vCPUs (AMD EPYC).", "levels of the glass in the DFT code, once with HSE06 and twice with dielectric-dependent PBE0, 6 runs (100 atoms): 228 to 467 s each on 16 vCPUs (AMD EPYC).", "melt and quench of the insulator on the channel with PET-MAD, 10 runs (282 atoms): 700 to 1,609 s each on 16 vCPUs (AMD EPYC, Intel Xeon).", "r²SCAN relaxation of the stack in the DFT code, 10 runs (372 atoms): 352 to 2,096 s each on 16 vCPUs (AMD EPYC, Intel Xeon)."]}